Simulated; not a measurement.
{"formula": "Lu(SeO3)F", "space_group": "P2_1/c", "property": "electric field gradients and quadrupole couplings", "method": {"name": "r²SCAN", "program": "dft", "known_error": "In our tests on 74 crystals, 83 quadrupole couplings of various elements lay typically 10% from the measured ones, and within 25% four times in five, though small ones can be far off."}, "notes": ["The gradients are for atoms at rest. Vzz is the tensor's principal value of largest size. A coupling is the size of eQVzz/h, for the isotope's tabulated quadrupole moment Q (Stone, IAEA, INDC(NDS)-0833, 2021). A site's number counts its element's sites in the structure's order.", "Spin–orbit coupling is left out, which can move the gradients at and beside Lu. In our tests it moved some heavy elements' by next to nothing, and Bi's in Bi₂Se₃ by over half.", "The remaining notes are on the crystal's structure and ground state.", "The gap in r²SCAN is typically 20 to 30% too narrow, by our tests."], "caution": "Some of these results are doubtful; see the notes after them.", "structure": {"cell": {"a": 6.493, "b": 6.845, "c": 7.071, "beta": 98.32}, "sites": [["Lu", "4e", 0.137, 0.1407, 0.3255], ["Se", "4e", 0.3538, 0.6195, 0.2897], ["O", "4e", 0.1746, 0.0302, 0.6476], ["O", "4e", 0.1773, 0.6923, 0.7788], ["O", "4e", 0.4813, 0.1853, 0.3619], ["F", "4e", 0.1625, 0.119, 0.0259]], "relaxed_in": "r²SCAN", "starting_structure": "a calculated one from the Materials Project"}, "values": {"sites": {"Lu": {"Vzz_1e21_V_per_m2": 9.38, "asymmetry": 0.85, "isotope": "175Lu", "quadrupole_coupling_size_MHz": 791, "highest_NQR_line_MHz": 156}, "Se": {"Vzz_1e21_V_per_m2": -36.3, "asymmetry": 0.19}, "O1": {"Vzz_1e21_V_per_m2": 12.8, "asymmetry": 0.11, "Vzz_axis": "towards a neighbouring Se", "isotope": "17O", "quadrupole_coupling_size_MHz": 7.94, "highest_NQR_line_MHz": 2.38}, "O2": {"Vzz_1e21_V_per_m2": 13.7, "asymmetry": 0.33, "Vzz_axis": "towards a neighbouring Se", "isotope": "17O", "quadrupole_coupling_size_MHz": 8.46, "highest_NQR_line_MHz": 2.49}, "O3": {"Vzz_1e21_V_per_m2": 12.9, "asymmetry": 0.16, "Vzz_axis": "towards a neighbouring Se", "isotope": "17O", "quadrupole_coupling_size_MHz": 8.0, "highest_NQR_line_MHz": 2.39}, "F": {"Vzz_1e21_V_per_m2": 4.32, "asymmetry": 0.53}}}, "ground_state": {"method": "r²SCAN", "program": "dft", "energy_above_hull_meV_per_atom": 6, "magnetic_order": "none"}, "notes_on_the_results": {"notes": ["By Löwdin's projections, O1's p orbital along the axis of Vzz holds 1.42 electrons, and the two across it 1.77 each on average; O2's p orbital along the axis of Vzz holds 1.40 electrons, and the two across it 1.78 each on average; O3's p orbital along the axis of Vzz holds 1.41 electrons, and the two across it 1.78 each on average. These counts move charge from anions to cations, so they compare only between sites with like neighbours, and to about 0.03 electron. In our tests such counts followed large changes of a gradient, but not always those of about 10%.", "Where the asymmetry is near 1, Vzz's sign and axis say little."]}, "run_times": {"this_property": ["r²SCAN single point with electric field gradients (24 atoms, 126 k-points): 14 s on 16 vCPUs (AMD EPYC).", "r²SCAN single point (24 atoms, 126 k-points): 20 s on 16 vCPUs (AMD EPYC).", "Together these used 9.1 vCPU-minutes."]}}